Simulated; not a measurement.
{"formula": "Sr6CaZr(BO3)6", "space_group": "R-3", "property": "vacancy", "of": {"defect": "Ca vacancy", "ends_as": "Sr on Ca's site beside a vacancy of Sr", "charge": 0}, "method": {"name": "r²SCAN supercell, relaxed in a fixed cell", "program": "dft", "known_error": "In 25 pure metals the vacancy's energy was 0.3 eV from the measured one on average and up to 1.1 eV off, and five vacancies other than O's in compounds with a gap were 0.2 to 1.1 eV too low; no alloy or metallic compound was checked, and of magnetic compounds only two oxides, whose O vacancies were 0.3 and 0.9 eV too high."}, "notes": ["It is in a supercell of 128 atoms that repeats every 12.3 Å.", "In the compound the chemical potential of Ca is at most its element's, and wherever it is lower, the vacancy costs less by as much.", "Only the neutral defect was calculated, though in a crystal with a gap a charged one may cost less.", "The remaining notes are on the crystal's structure and ground state.", "The gap in r²SCAN is typically 20 to 30% too narrow, by our tests."], "caution": "Some of these results are doubtful; see the notes after them.", "structure": {"cell": {"a": 12.298, "c": 9.349}, "sites": [["Sr", "18f", 0.0365, 0.4664, 0.3133], ["Ca", "3a", 0, 0, 0], ["Zr", "3b", 0, 0, 0.5], ["B", "18f", 0.0598, 0.1968, 0.2371], ["O", "18f", 0.006, 0.264, 0.1906], ["O", "18f", 0.0353, 0.8673, 0.1531], ["O", "18f", 0.0449, 0.1601, 0.3819]], "relaxed_in": "r²SCAN", "starting_structure": "a calculated one from the Materials Cloud three-dimensional crystals database, as copied in the data set Massive Atomic Diversity"}, "values": {"formation_energy_with_its_atom_put_in_its_element_eV": 10.33, "the_same_with_no_atom_moved_eV": 11.64, "element_as": "fcc Ca (space group Fm-3m)", "change_of_net_moment_muB": null}, "ground_state": {"method": "r²SCAN", "program": "dft", "energy_above_hull_meV_per_atom": 0, "magnetic_order": "none"}, "notes_on_the_results": {"notes": ["Relaxing moves the nearest atoms: 6 O by 0.04 to 0.21 Å outwards. One Sr atom moves into the empty site and leaves its own, so the defect is an antisite beside a vacancy of Sr. The distances that shorten by 0.4 Å or more, to under 3.6 Å, are 1 O–Sr from 4.10 to 2.47 Å, 1 O–Sr from 3.54 to 2.48 Å, 1 O–Sr from 5.13 to 2.49 Å, 1 O–Sr from 6.08 to 2.50 Å, 1 O–Sr from 5.53 to 2.51 Å, 1 B–Sr from 4.89 to 3.12 Å and 5 more, which may include new bonds.", "It has a net moment of 0.39 μB. This cell's electrons don't divide between the spins in whole numbers, as a lone defect's would, so its moment is unsure. Some of its spins oppose each other, with up to 0.2 μB on one atom. The crystal's gap in r²SCAN is 4.86 eV, and the vacancy leaves 2.0 empty states about 0.1 eV above the valence band.", "Many real oxides, nitrides and halides trap a hole on one or two anions beside a cation's vacancy, and a functional without exact exchange tends to spread it. So such a vacancy's empty levels may lie much deeper in the gap, and nothing here shows that it is a shallow acceptor.", "A learned potential (PET-OMat) gave DFT its first guess, and found no other low minimum by pushing the atoms around this vacancy. Two further starting structures for DFT had a new bond between two of the vacancy's anions. Those gave no clearly lower form. The potential also relaxed nearby atoms of other elements into the empty site. Only its lowest result was a further starting structure for DFT, with one Sr moved in from 4.0 Å away. That led to the lowest form. No run began with a new bond between the anions around the site that the Sr left, which might lower the form with the moved Sr. A form with the site still empty could persist behind a barrier, which wasn't calculated. Such a search can miss a still lower form. Also relaxed: the same site from its first guess, 0.60 eV higher (its largest move is O's 0.28 Å); the same site from a starting structure with bonded anions, 0.60 eV higher (its largest move is O's 2.23 Å and its shortest new contact is O–O at 1.46 Å); the same site from a starting structure with bonded anions, 1.25 eV higher (its largest move is O's 1.42 Å and its shortest new contact is O–O at 1.49 Å). Part of that comparison is only on the relaxation's coarser k-points."]}, "run_times": {"this_property": ["The learned potential PET-OMat, relaxations of a supercell with a vacancy (127 atoms, 1 defect position): 2.2 min on 16 vCPUs (AMD EPYC).", "r²SCAN relaxation in a fixed cell, 4 runs (127 atoms, 4 k-points): from 21 s (5 steps) to 2.3 min (20 steps) on 16 vCPUs (AMD EPYC), summing to 4.5 min.", "r²SCAN single point, 11 runs: from 8 s (32 atoms, 4×4×4 k-mesh) to 49 s (127 atoms, 4 k-points, spin-polarised) on 16 vCPUs (AMD EPYC), summing to 6.3 min.", "r²SCAN single point (32 atoms, 16 k-points): 12 s on 4 vCPUs (AMD EPYC).", "r²SCAN relaxation in a fixed cell, 3 runs (4 k-points): from 2.4 min (127 atoms, spin-polarised, 9 steps) to 3.2 min (127 atoms, 5 steps) on 16 vCPUs (Intel Xeon), summing to 8.4 min.", "r²SCAN single point, 7 runs (127 atoms, 4 k-points, spin-polarised): 75 s to 12 min each on 4 vCPUs (Intel Xeon), summing to 41 min.", "r²SCAN single point (127 atoms, 16 k-points, spin-polarised): 19 min on 16 vCPUs (Intel Xeon).", "Together these used 13 vCPU-hours.", "Its runs, timed or not, include those on the perfect crystal, but not any shared ones behind its element's energy.", "Besides those, the learned potential PET-OMat, relaxations with an atom of another element moved into the empty site: 32 min on 16 vCPUs (AMD EPYC), for 64 vacancies at once."]}}